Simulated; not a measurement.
{"film": "amorphous In–Ga–Zn oxide (In:Ga:Zn = 1:4:1)", "defect": "one added H", "series": "Added H atoms in amorphous In–Ga–Zn oxide (In:Ga:Zn = 1:4:1), from site to site", "method": "Plane-wave PAW DFT in our DFT code, at the one k-point (¼, ¼, ¼) and at the film's own fixed lattice. r²SCAN found the structures, with the middle of a smooth cutoff at 330 eV in the searches and then at 540 eV. HSE06, DD-PBE0 and HISS are single points at those structures, at 510 eV. DD-PBE0 has 1/ε∞ = 0.294 of exact exchange, by the film's calculated ε∞, and HISS is a double range-separated hybrid. An even number of electrons was relaxed without spin, and then tested for a lower magnetic state in r²SCAN, but in the hybrids only at saddles with a narrow gap. \"HSE06, relaxed\" is no single point, but has each structure converged again in HSE06. At each charge DFT relaxed starting structures about the site, and for a full shell that stayed there a learned potential proposed more. The lowest form at the site was taken, which needn't be the lowest in the cell. Where hops were searched, it then settled, step by step, into any lower minimum that it reaches with its electrons kept, either over less than 0.2 eV or, if that minimum is no hop away, by a way no higher than its lowest hop. Values are for the settled form unless they say otherwise. H was searched throughout one sphere, of radius 3.5 Å about an O, so its forms lie at different places. At +1 it's a hydroxyl. At −1 it was searched as H⁻ on metal, and separately as a hydroxyl beside two electrons that metals trap within 4.2 Å of the H, and a level takes the lower of those in each method unless it says otherwise. That second search mostly began by drawing two metals together as the O between them made way. It had no learned potential, hops or settling, so how fast its form arises is unknown, and charge 0 wasn't started from it. A hop moves an O or H by over 1.5 Å to another site, or changes what an H is bonded to. It keeps any trapped electrons at every minimum and saddle on its way, and in r²SCAN has a barrier back of at least 0.15 eV. Its barrier is r²SCAN's highest saddle over the start, with no zero-point energy or correction for images. Where it has several, those within 0.1 eV of that one were tested too, and some lower ones, as where its prefactor is large. Its rate adds the waiting time over any of them that lengthens the wait by a quarter or more in some method. An untested one may still be the slowest. A rate is along that one way, and counts no time in any minimum but the start. A hop's end may fall further. A single hop may be undone, so these aren't the activation energies of diffusion. Climbing-image nudged elastic bands (NEBs) ran towards the likeliest neighbouring minima. A saddle was sought at each hump, and any that converged was relaxed down both sides, until saddles, or NEBs with no hump, joined the two ends, or a few rounds had run. The lowest hops found are given, with each sort of end in turn. Rates are from harmonic transition-state theory with quantum modes and no thermal expansion, times Skodje and Truhlar's tunnelling factor for a parabolic barrier. A prefactor is one saddle's rate divided by exp(−barrier/kT), so it includes the zero-point energy, which the barrier leaves out. Every method's rate has r²SCAN's prefactor, in which any other mode within 15 cm⁻¹ of zero counts as 15. The modes are the whole cell's, at the lower cutoff. Structures and charges are r²SCAN's. In, Ga and Zn count as bonded to O within 2.65, 2.35 and 2.5 Å, and to H within 2.45, 2.2 and 2.25. A bond to O is broken or made if it passes that by 0.15 Å on both sides. Coordinates are in Å from the O, the vacant site, the H or the middle of two H.", "film's_making": "The film is modelled by 8 cubic, periodic and stoichiometric cells of 174 atoms, with no surface and no hydrogen of their own. A learned potential cooled each from a melt, at 10 K/ps from 1,900 to 700 K, at no pressure. r²SCAN relaxed the cells to zero pressure, though a cube keeps a shear stress of about 1 GPa, and aged them: it put a vacancy (neutral, and +2) or a proton at each O, or a hydride beside each metal atom, relaxed, undid that and relaxed again, and kept any form that was over 0.04 eV lower with no O–O or metal–metal bond. A wider search can still find lower ones. A sputtered or ALD film isn't made so, and its structure may differ.", "known_errors": "At 34 sites r²SCAN's search was repeated with twice the effort and another seed. Of their 50 lowest barriers, 37 stayed within 0.05 eV. The rest moved by a median of 24%, and three several-fold, mostly as the defect began in another form. At the full cutoff and with opposite finite differences, 12 hops' r²SCAN prefactors moved by 0.08 of a decade (root mean square; 20%), but the harmonic approximation itself wasn't tested. Converged again in cells eight times as large, in r²SCAN at the lower cutoff, 61 barriers moved by 0.10 eV (root mean square; 12% of their mean), and most where the defect rearranges the film widely. Nine more had saddles whose filled level lay over r²SCAN's conduction edge or within 0.3 eV of it, and at least four of those ionised. Even with their electrons kept at the defect, the nine fell by 25% on average (17% in HSE06 at those structures), and two by over 75%. At the same structures, 31 r²SCAN barriers differed in VASP by 0.05 eV (root mean square; 6%). Against the RPA at the same structures, 36 barriers of defects with H were on average 12% lower in r²SCAN, and 7 to 8% in HSE06 and DD-PBE0, while HISS's scattered by 12%. For 24 of bare vacancies, the root mean square difference was 5% in HSE06 and DD-PBE0, 10% in r²SCAN and 14% in HISS. ", "lab_check": "We found no measurement of single hops in a film, or of H⁻'s, so only H⁺'s long-range diffusion was tested. For H⁺ in crystalline In₂O₃, HSE06's diffusivity at 450 °C was 6 times the measured one, within our bar of 30 times, but its activation energy was 44% (0.21 eV) too high, which misses our bar of 25%. In amorphous InGaZnO₄, HSE06's diffusivity (a geometric mean of eight cells) was off from four measured ones by a factor of 12 (from the logarithms' root mean square), within the bar of 30, being about 12 times too low at 100 °C and 19 times too high at 400. Its activation energy was 54% (0.44 eV) over the slope through those four, which misses the bar of 25%, and the other methods' were 46 to 68% over. The search was widened after the first comparison, in which HSE06 had a factor of 14 and 61%. The four are from one study, by way of a later paper's figure, of films rich in H whose ratio we took to be 1:1:1, and don't lie on one line: deuterium's slope up to 200 °C is 0.89 eV, and H's from 300 °C is 1.29. In crystalline ZnO, where we set no bar as measured slopes disagree, HSE06's diffusivity at 300 °C was about 85 times two measured ones, which traps may lower. Models of films' anneals and transistors' drift that were built on like calculations have missed their tests against measurements.", "cell": {"atoms": "In12 Ga48 Zn12 O102", "side_Å": 12.95, "film's_density_g/cm³": 5.53}, "site": "cell 3, site 134, an O that was chosen at random, apart from its cell's others", "charges": [{"charge": "+1", "start": {"hydrogen_is": "a hydroxyl", "hydrogen": [{"nearest_O_Å": 0.966, "next_O_Å": 2.23, "between_those_O_Å": 3.0, "nearest_O's_metals": "Zn at 2.01 Å (4 O), Ga at 2.01 Å (5 O)", "Bader_charge_e": 0.56}]}, "search": "18 relaxations at neighbouring places, 17 NEBs and 18 saddles", "hops": [{"hop": "the proton moves to another O", "saddles_on_the_way": 2, "H_moves_Å": [3.76], "film's_change": {"furthest_move": "Zn by 0.71 Å", "move_over_0.5_Å": "1 Zn", "bonds_broken": "1 Zn–O", "bonds_made": "1 Ga–O and 1 Zn–O"}, "saddle": {"its_unstable_mode_moves_most": "H", "hydrogen": [{"nearest_O_Å": 1.135, "next_O_Å": 1.31, "between_those_O_Å": 2.43, "nearest_O's_metals": "Ga at 1.91 Å (4 O), Zn at 2.10 Å (4 O), Zn at 2.16 Å (5 O)", "Bader_charge_e": 0.59}], "atoms_within_3.5_Å_of_the_moving_H_xyz": "H 0.00 0.00 0.00; O -0.13 0.78 0.81; O 0.27 -1.07 -0.70; Ga 0.45 -0.64 1.94; Zn -1.52 -1.48 -0.58; Zn 0.73 1.98 -0.68; Ga 1.47 -0.69 -2.14; O 2.15 1.00 -1.59; O -0.88 -1.90 1.95; O 2.20 -1.00 1.59; Zn -1.75 1.67 1.92; O -0.58 2.32 -2.17; O 0.05 -0.32 -3.41", "imaginary_wavenumber_cm⁻¹": 455}, "end": {"hydrogen_is": "a hydroxyl", "hydrogen": [{"nearest_O_Å": 0.972, "next_O_Å": 2.2, "between_those_O_Å": 2.76, "nearest_O's_metals": "Ga at 1.95 Å (5 O), Zn at 2.14 Å (4 O), Zn at 2.19 Å (5 O)", "Bader_charge_e": 0.57}]}, "end_over_the_start_eV": {"r²SCAN": 0.35, "HSE06": 0.42, "DD-PBE0": 0.43, "HISS": 0.46, "HSE06, relaxed": 0.42}, "barrier_eV": {"r²SCAN": 0.55, "HSE06": 0.56, "DD-PBE0": 0.56, "HISS": 0.56, "HSE06, relaxed": 0.55}, "barrier's_range_across_methods": {"eV": 0.01, "percent_of_their_mean": 1}, "zero-point_change_eV": -0.07, "rates": {"100 °C": {"prefactor_THz": 41.0, "log10_of_the_rate_per_second": {"r²SCAN": 6.2, "HSE06": 6.1, "DD-PBE0": 6.0, "HISS": 6.0, "HSE06, relaxed": 6.1}, "range_in_decades": 0.1, "H's_rate_over_D's": 3.0}, "250 °C": {"prefactor_THz": 19.0, "log10_of_the_rate_per_second": {"r²SCAN": 7.9, "HSE06": 7.9, "DD-PBE0": 7.9, "HISS": 7.9, "HSE06, relaxed": 7.9}, "range_in_decades": 0.1, "H's_rate_over_D's": 2.3}, "400 °C": {"prefactor_THz": 12.0, "log10_of_the_rate_per_second": {"r²SCAN": 8.9, "HSE06": 8.9, "DD-PBE0": 8.9, "HISS": 8.9, "HSE06, relaxed": 8.9}, "range_in_decades": 0.1, "H's_rate_over_D's": 2.0}}}, {"hop": "the proton moves to another O", "saddles_on_the_way": 1, "H_moves_Å": [1.81], "film's_change": {"furthest_move": "Zn by 0.51 Å", "move_over_0.5_Å": "1 Zn", "bonds_made": "1 In–O and 1 Zn–O"}, "saddle": {"its_unstable_mode_moves_most": "H", "hydrogen": [{"nearest_O_Å": 1.131, "next_O_Å": 1.37, "between_those_O_Å": 2.48, "nearest_O's_metals": "Ga at 1.92 Å (4 O), Ga at 2.00 Å (5 O), Ga at 2.12 Å (5 O)", "Bader_charge_e": 0.6}], "atoms_within_3.5_Å_of_the_moving_H_xyz": "H 0.00 0.00 0.00; O -0.33 -0.41 -1.00; O 0.11 0.69 1.18; Ga 1.15 1.90 0.12; Ga -1.43 -1.78 0.19; Ga -1.83 0.91 -1.15; O -0.39 2.29 -1.03; O -2.52 -0.26 0.23; O 0.33 -2.67 -0.02; Ga 0.50 -0.92 -2.65; Zn -1.60 1.33 1.95; O 2.79 0.94 1.01; O 2.76 -1.15 -1.31; O -1.29 -2.28 1.98; O 2.40 1.82 -1.36; Zn 2.37 -2.33 0.19", "imaginary_wavenumber_cm⁻¹": 643}, "end": {"hydrogen_is": "a hydroxyl", "hydrogen": [{"nearest_O_Å": 0.969, "next_O_Å": 2.27, "between_those_O_Å": 2.57, "nearest_O's_metals": "Ga at 1.88 Å (4 O), Ga at 2.05 Å (5 O)", "Bader_charge_e": 0.59}]}, "end_over_the_start_eV": {"r²SCAN": 0.45, "HSE06": 0.49, "DD-PBE0": 0.49, "HISS": 0.48, "HSE06, relaxed": 0.49}, "barrier_eV": {"r²SCAN": 0.64, "HSE06": 0.7, "DD-PBE0": 0.74, "HISS": 0.82, "HSE06, relaxed": 0.69}, "barrier's_range_across_methods": {"eV": 0.18, "percent_of_their_mean": 25}, "zero-point_change_eV": -0.11, "rates": {"100 °C": {"prefactor_THz": 120.0, "log10_of_the_rate_per_second": {"r²SCAN": 5.5, "HSE06": 4.6, "DD-PBE0": 4.1, "HISS": 3.0, "HSE06, relaxed": 4.7}, "range_in_decades": 2.4, "H's_rate_over_D's": 3.2}, "250 °C": {"prefactor_THz": 41.0, "log10_of_the_rate_per_second": {"r²SCAN": 7.5, "HSE06": 6.9, "DD-PBE0": 6.5, "HISS": 5.8, "HSE06, relaxed": 6.9}, "range_in_decades": 1.7, "H's_rate_over_D's": 2.4}, "400 °C": {"prefactor_THz": 24.0, "log10_of_the_rate_per_second": {"r²SCAN": 8.6, "HSE06": 8.2, "DD-PBE0": 7.8, "HISS": 7.3, "HSE06, relaxed": 8.2}, "range_in_decades": 1.4, "H's_rate_over_D's": 2.1}}}, {"hop": "the proton moves to another O", "saddles_on_the_way": 2, "H_moves_Å": [2.12], "film's_change": {"furthest_move": "Zn by 0.47 Å", "bonds_broken": "1 Ga–O", "bonds_made": "1 Zn–O"}, "saddle": {"its_unstable_mode_moves_most": "H", "hydrogen": [{"nearest_O_Å": 1.219, "next_O_Å": 1.23, "between_those_O_Å": 2.43, "nearest_O's_metals": "Ga at 1.87 Å (4 O), Zn at 1.98 Å (5 O)", "Bader_charge_e": 0.59}], "atoms_within_3.5_Å_of_the_moving_H_xyz": "H 0.00 0.00 0.00; O -1.19 0.25 -0.09; O 1.22 -0.06 -0.14; Ga -0.49 1.27 -1.49; In 0.95 -1.24 1.83; O 0.40 0.72 2.50; Zn 1.91 1.82 0.20; O 0.28 2.77 -0.69; Ga 2.18 -0.42 -1.98; O 0.94 0.90 -2.67; Zn -3.05 0.46 0.58; Ga -1.35 1.18 2.75; O 1.81 -2.80 0.66; O -1.87 -1.30 -2.56", "imaginary_wavenumber_cm⁻¹": 1008}, "end": {"hydrogen_is": "a hydroxyl", "hydrogen": [{"nearest_O_Å": 0.998, "next_O_Å": 1.67, "between_those_O_Å": 2.66, "nearest_O's_metals": "Zn at 2.05 Å (4 O), Ga at 2.12 Å (5 O), In at 2.45 Å (5 O)", "Bader_charge_e": 0.59}]}, "end_over_the_start_eV": {"r²SCAN": 0.69, "HSE06": 0.66, "DD-PBE0": 0.66, "HISS": 0.63, "HSE06, relaxed": 0.66}, "barrier_eV": {"r²SCAN": 0.86, "HSE06": 0.84, "DD-PBE0": 0.86, "HISS": 0.89, "HSE06, relaxed": 0.85}, "barrier's_range_across_methods": {"eV": 0.04, "percent_of_their_mean": 5}, "zero-point_change_eV": -0.11, "rates": {"100 °C": {"prefactor_THz": 170.0, "log10_of_the_rate_per_second": {"r²SCAN": 2.7, "HSE06": 2.8, "DD-PBE0": 2.6, "HISS": 2.3, "HSE06, relaxed": 2.8}, "range_in_decades": 0.5, "H's_rate_over_D's": 3.8}, "250 °C": {"prefactor_THz": 57.0, "log10_of_the_rate_per_second": {"r²SCAN": 5.5, "HSE06": 5.6, "DD-PBE0": 5.5, "HISS": 5.2, "HSE06, relaxed": 5.6}, "range_in_decades": 0.4, "H's_rate_over_D's": 2.8}, "400 °C": {"prefactor_THz": 31.0, "log10_of_the_rate_per_second": {"r²SCAN": 7.1, "HSE06": 7.2, "DD-PBE0": 7.0, "HISS": 6.9, "HSE06, relaxed": 7.2}, "range_in_decades": 0.3, "H's_rate_over_D's": 2.3}}}]}, {"charge": "−1", "start": {"hydrogen_is": "H on metal", "hydrogen": [{"nearest_O_Å": 2.522, "its_metals": "Zn at 1.78 Å (3 O), In at 1.87 Å (5 O)", "Bader_charge_e": -0.44}]}, "search": "22 relaxations at neighbouring places, 15 NEBs and 22 saddles", "ionising": "It can give electrons to the conduction band, as it becomes a hydroxyl. In r²SCAN the lowest such way found has its top 0.59 eV over the start. That is only an upper bound, and has no rate, since the band lies well over its true edge at this k-point.", "hops": [{"hop": "from H on metal to a hydroxyl", "saddles_on_the_way": 2, "H_moves_Å": [2.45], "film's_change": {"furthest_move": "O by 0.76 Å", "move_over_0.5_Å": "1 O and 1 Zn", "bonds_broken": "1 In–O and 1 Ga–O", "bonds_made": "1 Zn–O"}, "saddle": {"its_unstable_mode_moves_most": "H", "hydrogen": [{"nearest_O_Å": 1.504, "its_metals": "In at 1.78 Å (4 O)", "Bader_charge_e": -0.04}], "atoms_within_3.5_Å_of_the_moving_H_xyz": "H 0.00 0.00 0.00; O -0.78 -1.06 0.73; In 1.04 1.15 -0.86; Zn -2.37 0.02 0.17; Ga -0.47 -0.80 2.51; O 2.17 -0.81 -1.68; In -1.04 -2.36 -1.33; O -2.53 -0.93 -1.53; O -2.40 1.88 0.72; O 0.64 3.07 0.15; O 0.05 0.89 3.07; O -1.09 2.35 -2.07; O 3.10 1.36 0.03; Ga -1.14 3.23 0.49; O 0.86 -3.12 -1.27", "imaginary_wavenumber_cm⁻¹": 363}, "end": {"hydrogen_is": "a hydroxyl", "hydrogen": [{"nearest_O_Å": 0.993, "next_O_Å": 3.02, "between_those_O_Å": 3.85, "nearest_O's_metals": "Ga at 1.86 Å (4 O), Zn at 2.07 Å (4 O)", "Bader_charge_e": 0.5}], "trapped_electrons": {"of_the_highest_filled_level": "In with 4 O has 26% (and gains 0.88 e)"}}, "end_over_the_start_eV": {"r²SCAN": -0.05, "HSE06": -0.09, "DD-PBE0": -0.04, "HISS": 0.05, "HSE06, relaxed": -0.11}, "barrier_eV": {"r²SCAN": 0.51, "HSE06": 0.53, "DD-PBE0": 0.55, "HISS": 0.59, "HSE06, relaxed": 0.54}, "barrier's_range_across_methods": {"eV": 0.08, "percent_of_their_mean": 15}, "zero-point_change_eV": -0.06, "rates": {"100 °C": {"prefactor_THz": 180.0, "log10_of_the_rate_per_second": {"r²SCAN": 7.4, "HSE06": 7.1, "DD-PBE0": 6.8, "HISS": 6.3, "HSE06, relaxed": 7.0}, "range_in_decades": 1.1, "H's_rate_over_D's": 1.6}, "250 °C": {"prefactor_THz": 130.0, "log10_of_the_rate_per_second": {"r²SCAN": 9.2, "HSE06": 9.0, "DD-PBE0": 8.8, "HISS": 8.5, "HSE06, relaxed": 8.9}, "range_in_decades": 0.8, "H's_rate_over_D's": 1.4}, "400 °C": {"prefactor_THz": 110.0, "log10_of_the_rate_per_second": {"r²SCAN": 10.2, "HSE06": 10.1, "DD-PBE0": 9.9, "HISS": 9.7, "HSE06, relaxed": 10.0}, "range_in_decades": 0.6, "H's_rate_over_D's": 1.3}}, "notes": ["At the end, in r²SCAN and HSE06, the highest filled level lies over the conduction edge or within 0.3 eV of it, so in a larger cell the band may take its electrons."]}, {"hop": "H moves among the metals", "saddles_on_the_way": 1, "H_moves_Å": [3.38], "film's_change": {"furthest_move": "O by 0.82 Å", "move_over_0.5_Å": "2 O and 1 Zn", "bonds_broken": "1 Ga–O", "bonds_made": "1 In–O and 3 Zn–O"}, "saddle": {"its_unstable_mode_moves_most": "H", "hydrogen": [{"nearest_O_Å": 2.081, "its_metals": "In at 1.76 Å (5 O)", "Bader_charge_e": -0.38}], "atoms_within_3.5_Å_of_the_moving_H_xyz": "H 0.00 0.00 0.00; In -0.84 -1.23 -0.93; O -0.22 1.40 1.53; Zn -1.99 1.23 0.72; O 2.22 0.59 -0.86; In 1.11 2.23 0.06; O 1.27 -1.84 -1.16; O -2.45 0.25 -0.93; Zn 1.38 0.09 -2.55; O -0.62 -0.15 -2.88; O -1.58 -2.43 0.73; Ga 2.85 -1.18 -0.21; Ga -0.12 0.77 3.24", "imaginary_wavenumber_cm⁻¹": 271}, "end": {"hydrogen_is": "H on metal", "hydrogen": [{"nearest_O_Å": 2.509, "its_metals": "In at 1.80 Å (5 O)", "Bader_charge_e": -0.41}]}, "end_over_the_start_eV": {"r²SCAN": 0.73, "HSE06": 0.79, "DD-PBE0": 0.82, "HISS": 0.93, "HSE06, relaxed": 0.79}, "barrier_eV": {"r²SCAN": 1.02, "HSE06": 1.05, "DD-PBE0": 1.07, "HISS": 1.15, "HSE06, relaxed": 1.05}, "barrier's_range_across_methods": {"eV": 0.13, "percent_of_their_mean": 12}, "zero-point_change_eV": -0.06, "rates": {"100 °C": {"prefactor_THz": 80.0, "log10_of_the_rate_per_second": {"r²SCAN": 0.2, "HSE06": -0.2, "DD-PBE0": -0.5, "HISS": -1.6, "HSE06, relaxed": -0.3}, "range_in_decades": 1.8, "H's_rate_over_D's": 1.3}, "250 °C": {"prefactor_THz": 64.0, "log10_of_the_rate_per_second": {"r²SCAN": 4.0, "HSE06": 3.7, "DD-PBE0": 3.5, "HISS": 2.7, "HSE06, relaxed": 3.7}, "range_in_decades": 1.3, "H's_rate_over_D's": 1.3}, "400 °C": {"prefactor_THz": 59.0, "log10_of_the_rate_per_second": {"r²SCAN": 6.2, "HSE06": 5.9, "DD-PBE0": 5.8, "HISS": 5.2, "HSE06, relaxed": 5.9}, "range_in_decades": 1.0, "H's_rate_over_D's": 1.3}}}]}], "note_on_the_runs": "A run of rough relaxations has up to four, with the time of all and the steps of the longest.", "run_times": ["rough r²SCAN relaxations of a search, in our DFT code, 11 runs (175 atoms): 205 to 938 s each on 4 vCPUs (AMD EPYC, Intel Xeon).", "rough r²SCAN bands, with their saddles and descents, in our DFT code, 26 runs (175 atoms): 350 to 5,217 s each on 8 vCPUs (AMD EPYC, Intel Xeon).", "rough r²SCAN bands, with their saddles and descents, in our DFT code, 6 runs (175 atoms): 754 to 954 s each on 4 vCPUs (AMD EPYC, Intel Xeon).", "r²SCAN saddle search and single point, in our DFT code, 6 runs (175 atoms): 275 to 1,261 s each on 8 vCPUs (AMD EPYC, Intel Xeon).", "single points in HSE06, DD-PBE0, HISS, with the search for lower states, in our DFT code, 10 runs (175 atoms): 43 to 51 s each on one H100.", "HSE06 saddle search and single point, in our DFT code, 5 runs (175 atoms): 29 to 39 s each on one H100.", "r²SCAN relaxation and single point, in our DFT code, 5 runs (175 atoms): 223 to 1,079 s each on 8 vCPUs (AMD EPYC, Intel Xeon).", "HSE06 relaxation and single point, in our DFT code, 5 runs (175 atoms): 24 to 30 s each on one H100.", "the whole cell's rough r²SCAN force constants, by finite differences, in our DFT code, 7 runs (175 atoms): 194 to 232 s each on one H100."]}